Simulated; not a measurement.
{"formula": "AgMnI4", "space_group": "I-4", "property": "orbital make-up of the electronic states", "method": {"name": "r²SCAN+U+rVV10 (U = 1.7 eV on Mn), with Löwdin's projections of the states", "program": "our DFT code", "known_error": "In our tests on eleven compounds of Cr to Ni, VASP's U, which acts on other orbitals than our DFT code's, gave the d states 1 to 9 points more of the valence edge, in one made the lowest empty state another band's, and moved the d states' centre up by up to 0.4 eV and the anion's p down by up to 0.6 in the five where those were compared, while another choice of orbitals often changes a share by 10 to 60% of itself."}, "notes": ["Our DFT code projects the states on free atoms' orbitals, made orthogonal by Löwdin's method, and our own script averages over energy, so counts and shares are approximate.", "A shell's centre is the mean energy of the middle 80% of its filled states, over all its element's atoms, and its marks are the means around their 10% and 90% points. Its count includes its share of the bonds, so a formally empty shell has one too.", "Energies are from the Fermi level, and states are counted down to −12 eV, or −17 for I 5p. A shell may have gaps between its marks, so its centre is a mean and needn't be a level. Weight in a distant band can pull a mark far out, and the centre too.", "The U lowers the filled states of the shell that it acts on and raises the empty ones, so these figures depend on its size.", "Densities of states are of both spins, and are converged to about 5%, except beside narrow peaks and in dips. Those at the Fermi level are averaged over about 0.1 eV, so beside a steep edge they take in its tail.", "The rest of the states lies in shells that aren't named, such as most elements' outer s, or in no orbital, as between the atoms. Most metals' empty p shells aren't projected on, so their neighbours' counts and shares take in part of that weight.", "These states are calculated without spin–orbit coupling, which would split I 5p.", "The remaining notes are on the crystal's structure and ground state.", "r²SCAN+U+rVV10 can choose the wrong magnetic order, or give one to a crystal that really has none."], "caution": "The crystal's structure or ground state is in some doubt; see the notes after the results.", "structure": {"cell": {"a": 6.144, "c": 11.591}, "sites": [["Ag", "2a", 0, 0, 0], ["Mn", "2c", 0, 0.5, 0.25], ["I", "8g", 0.2401, 0.2179, 0.3729]], "relaxed_in": "r²SCAN+U+rVV10 (U = 1.7 eV on Mn)", "starting_structure": "a calculated one from the Alexandria database"}, "values": {"filled_shells": {"Ag 4d": {"electrons_per_atom": 9.8, "centre_eV": -3.12, "lower_mark_eV": -3.9, "upper_mark_eV": -1.2}, "Mn 3d": {"electrons_per_atom": 5.3, "centre_eV": -3.87, "lower_mark_eV": -4.3, "upper_mark_eV": -1.7}, "I 5p": {"electrons_per_atom": 5.4, "centre_eV": -1.81, "lower_mark_eV": -3.8, "upper_mark_eV": -0.4}}, "states_at_the_fermi_level_per_eV_per_atom": 0.68, "mean_states_per_eV_per_atom_in_ranges_from_the_fermi_level": {"−1.5 to 0 eV": 1.33, "−0.3 to 0 eV": 0.86, "0 to 0.3 eV": 0.47, "0 to 1.5 eV": 0.11}, "shares_at_the_fermi_level_percent": {"I 5p": 85, "Ag 4d": 10, "Mn 3d": 4, "the rest": 1}, "states_at_the_fermi_level_per_eV_per_atom_of_its_element": {"Ag 4d": 0.41, "Mn 3d": 0.15, "I 5p": 0.87}}, "ground_state": {"method": "r²SCAN+U+rVV10", "program": "our DFT code", "energy_above_hull_meV_per_atom": 104, "magnetic_order": "ferromagnetic"}, "notes_on_the_results": {"notes": ["Within 1.5 eV of the Fermi level the density of states, per eV and atom and averaged over about 0.1 eV, is highest (1.78) at −0.40 eV. It stays above half of that from −2.03 to −0.18 eV, which reaches beyond those 1.5 eV. Within 1.5 eV of the Fermi level it is lowest (0.000) at the upper end of that range.", "The remaining notes are on the crystal's structure and ground state.", "The Mn ions lie on a symmetry axis and, by a rough count from the net moment, may have their d level partly filled. Uniform strains that split it led to no clearly lower state, but no run started from a Jahn–Teller distortion that alternates from ion to ion. So r²SCAN+U+rVV10 could have missed a gap that needs such a distortion, or an order of the orbitals or charges.", "The electrons with a U may settle in several states, and this is the lowest that a search found in this cell.", "The crystal comes out as a metal with its U, which suits insulators: a U favours moments, and an order of charges or orbitals that would open a gap can be missed."]}, "run_times": {"this_property": ["Our DFT code, r²SCAN+U+rVV10 single point with density of states (6 atoms, 7×7×7 k-mesh, 12×12×12 k-mesh for the density of states, spin-polarised): 1.8 min on 16 vCPUs (Intel Xeon)."]}}